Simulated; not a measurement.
{"formula": "CaMg14CoO16", "space_group": "Pmmm", "property": "band gap and magnetic moments under pressure", "method": {"name": "r²SCAN+U (U = 2.3 eV on Co), from cells of slightly less and more volume with the shape and atoms relaxed, at 0 K", "program": "dft", "known_error": "In our tests of r²SCAN on nine mostly stiff crystals without moments, the gap's dE/d ln V was on average 1.0 eV from the measured one and its dE/dP 7 meV per GPa, though a soft crystal's error per GPa can be many times that, and those tests say nothing of a magnet's slopes."}, "notes": ["The remaining notes are on the crystal's structure and ground state.", "In our tests on oxides, the gap in r²SCAN with a U missed measured ones by 0.5 eV on average, and was about as often too wide as too narrow.", "r²SCAN+U can choose the wrong magnetic order, or give one to a crystal that really has none."], "values": {"gap_slope_with_pressure_meV_per_GPa": -7.7, "gap_slope_with_log_volume_eV": 1.25, "least_direct_gap_slope_with_log_volume_eV": null, "log_moment_slope_with_log_volume": 0.03, "hydrostatic_bulk_modulus_GPa": 163}, "structure": {"cell": {"a": 4.274, "b": 8.489, "c": 8.508}, "sites": [["Ca", "1a", 0, 0, 0], ["Mg", "1c", 0, 0, 0.5], ["Mg", "1g", 0, 0.5, 0.5], ["Mg", "2o", 0.5, 0.256, 0], ["Mg", "2p", 0.5, 0.251, 0.5], ["Mg", "2s", 0.5, 0, 0.2558], ["Mg", "2t", 0.5, 0.5, 0.2503], ["Mg", "4u", 0, 0.2537, 0.2537], ["Co", "1e", 0, 0.5, 0], ["O", "1b", 0.5, 0, 0], ["O", "1d", 0.5, 0, 0.5], ["O", "1f", 0.5, 0.5, 0], ["O", "1h", 0.5, 0.5, 0.5], ["O", "2m", 0, 0.2619, 0], ["O", "2n", 0, 0.252, 0.5], ["O", "2q", 0, 0, 0.2637], ["O", "2r", 0, 0.5, 0.2567], ["O", "4v", 0.5, 0.2503, 0.2495]], "relaxed_in": "r²SCAN+U (U = 2.3 eV on Co)", "starting_structure": "a calculated one from the Materials Project"}, "ground_state": {"method": "r²SCAN+U", "program": "dft", "energy_above_hull_meV_per_atom": 37, "band_gap_eV": 3.48, "magnetic_order": "antiferromagnetic"}, "notes_on_the_results": {"notes": ["With 2% less and more volume (steps of 0.02 in ln V), and the shape and atoms relaxed, in the same magnetic order, the pressure changes by +3.39 and −3.12 GPa, which is a bulk modulus of 163 GPa. Each 1% of volume changes a by 0.34%, b by 0.32% and c by 0.33%.", "The r²SCAN+U gap changes by −26 meV when squeezed and by +24 meV when stretched, so dE/d ln V is 1.25 eV and dE/dP is −7.7 meV per GPa.", "The least direct gap is given no slope, since the cell folds the bands of a smaller one.", "The integral of the spin density's size, which is 0.09 μB per atom, changes by −0.06% when squeezed and by +0.06% when stretched, so d ln m/d ln V is 0.03."]}, "run_times": {"this_property": ["r²SCAN+U relaxation in a fixed cell, 9 runs (64 atoms, 72 k-points, spin-polarised): from 96 s (1 step) to 8.2 min (4 steps) on 16 vCPUs, summing to 36 min.", "r²SCAN+U single point with band energies, 3 runs (64 atoms, 72 k-points, bands at 56 k-points, spin-polarised): 2.0 to 9.3 min each on 16 vCPUs, summing to 13 min.", "Together these used 13 vCPU-hours."]}}